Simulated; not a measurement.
{"material": "amorphous SiO₂/largely crystalline HfO₂ with an oxide layer of 75% Rb and 25% Ga", "family": "dipole layers between amorphous silica and largely crystalline hafnia", "design": {"dopant": "Ga", "codopant": "Rb", "share": 75}, "added_cations_1e14_per_cm2": {"Ga": 1.81, "Rb": 5.44}, "method": "Learned potentials made this structure. NEP89 quenched the two films, and PET-MAD relaxed them, and then, with every mass set to 25 u, melted the middle of the stack at 5000 K, held it at 3200 K for 4.5 ps, cooled it to 1400 K in 9 ps and then to 100 K, and relaxed it. r²SCAN at 500 eV (PAW, Γ point, dipole correction) then relaxed it for up to 12 steps, towards 0.12 eV/Å. Atoms tagged 0 stayed where the potentials put them, and those tagged 2 moved as one body. The undoped stacks' and crystalline oxides' values were calculated beforehand in the DFT code, with the same PAW files. A threshold shift is the vacuum step of a blank, which is the same stack with a layer of HfO₂, less this stack's.", "check_against_measurements": "This method missed its check: for six elements, differences between mean shifts were 0.32 V off, where 0.25 was allowed and predicting no change gives 0.44. That supports a large change's direction, and not its size. The other quantities are unchecked. No measured shift was compared for Ga. No measured shift was compared for Rb.", "limits": "There is no silicon channel, gate metal or fixed charge, and the layer was put at the interface by hand. The potentials have no explicit long-range electrostatics. PET-MAD's energies favour large dipoles more than r²SCAN's do, so it probably exaggerates differences between layers. The slab's free faces can set its gap. The melt's height is fixed by an assumed volume for each oxide, which the added thickness mostly repeats.", "note": "This is one small glass. Its step scatters from glass to glass by 0.6 to 1.2 V, depending on the layer, so only the mean of many is a prediction. A state's shares are as the DFT code divides it among the atoms, and another division would give other shares.", "zero_of_the_shifts": "The blank only adds HfO₂ to HfO₂, which should shift nothing, yet its vacuum step lies 0.26 ± 0.05 V from that of the stack with no layer, for an unknown cause. So the zero of these shifts is unsure by about that much, and those from the blank were mostly more negative than the measured ones.", "threshold_shift_of_all_cells_V": {"mean": -1.394, "standard_error": 0.114, "cells": 125, "mean_from_the_stack_with_no_layer": -1.127}, "r2SCAN": {"vacuum_step_hafnia_less_silica_eV": 0.101, "slab_gap_eV": 3.586, "highest_filled_state_shares": {"O": 0.95, "Si": 0.0, "Hf": 0.02, "Rb": 0.01, "Ga": 0.02}, "lowest_empty_state_shares": {"O": 0.58, "Si": 0.39, "Hf": 0.0, "Rb": 0.02, "Ga": 0.0}, "threshold_shift_V": -1.367, "largest_force_left_eV_per_angstrom": 0.081, "dopants": {"Ga": {"effective_coordination_number": 4.03, "oxygen_bond_angstrom": 1.859, "share_of_its_oxygens_on_Si": 0.43, "share_of_its_oxygens_on_Hf": 0.43}, "Rb": {"effective_coordination_number": 5.76, "oxygen_bond_angstrom": 2.957, "share_of_its_oxygens_on_Si": 0.87, "share_of_its_oxygens_on_Hf": 0.16}}, "Si_O_Si_bridges": 44, "oxygens_on_one_Si": 9, "O_O_bonds": 0}, "structure_from_the_learned_potentials": {"cell_angstrom": [10.5, 10.5, 29.0], "elements": "O O Si O O O O O O Si Si O Si Si Si O O O Si O O O Si O O O Si Si O O Si O O O Si O Si O O Si O O O O O Si O Si O Si Si O O Si Si Si O O O O O Si O O O O Si Si O O O O Hf O O Hf Hf O O Hf O O O Hf O O O O O O O O O Hf O O O Hf Hf O O Hf O Hf O O Hf O Hf O Hf O O O Hf O Hf Hf O O O O O Hf Hf O Hf Hf Hf Hf O O O O O O Hf O O O O Hf O O O O O Rb O Rb Rb O Rb O Ga Rb Ga Rb", "tags": "01111011100000101111101111100001011011100010001001100011011011101101010121122121111122211211222211222111122221212111122222112112111111221122222211111111111111", "positions_angstrom": [[4.499, 5.243, 7.959], [3.196, 5.058, 10.161], [5.196, 7.408, 11.313], [5.871, 9.506, 13.575], [1.629, 9.434, 11.372], [5.368, 9.921, 7.788], [5.785, 6.959, 12.76], [9.065, 0.443, 9.95], [5.719, 8.88, 10.928], [0.792, 3.009, 8.609], [7.914, 2.068, 6.335], [8.447, 5.785, 8.468], [2.76, 0.124, 5.594], [0.438, 2.083, 5.824], [8.907, 6.852, 9.608], [2.792, 8.955, 5.181], [9.006, 6.081, 11.066], [8.269, 8.363, 9.68], [0.185, 6.182, 11.016], [0.079, 6.986, 9.551], [9.658, 9.052, 11.728], [0.823, 3.657, 5.44], [3.209, 9.258, 11.084], [5.92, 1.061, 9.761], [7.422, 10.278, 11.745], [7.715, 2.721, 10.74], [2.267, 3.934, 10.908], [3.788, 9.513, 7.982], [1.086, 4.467, 7.89], [6.609, 2.054, 5.33], [2.963, 7.455, 6.012], [5.521, 6.271, 10.196], [4.731, 3.863, 5.704], [5.375, 3.618, 10.16], [4.683, 5.0, 9.586], [4.02, 1.155, 5.176], [0.699, 5.949, 16.812], [0.779, 7.074, 12.213], [4.029, 10.318, 11.978], [8.201, 5.135, 7.011], [9.337, 1.757, 5.582], [6.716, 5.608, 6.442], [9.873, 1.988, 12.042], [8.079, 3.522, 7.039], [2.84, 0.066, 7.214], [6.01, 0.874, 8.204], [3.574, 7.692, 11.438], [5.057, 2.26, 5.862], [9.622, 5.495, 6.241], [9.2, 1.994, 10.626], [6.158, 2.315, 10.785], [3.342, 8.028, 7.489], [1.396, 0.926, 5.134], [5.08, 5.308, 6.429], [0.574, 8.704, 12.42], [6.401, 7.98, 13.944], [7.493, 1.018, 7.525], [1.96, 2.794, 9.711], [1.01, 7.283, 17.787], [1.676, 6.366, 6.029], [0.822, 4.734, 11.044], [5.752, 10.235, 12.065], [9.887, 2.846, 9.387], [4.261, 6.503, 5.631], [3.324, 9.599, 9.503], [8.015, 7.93, 13.887], [0.707, 5.04, 6.378], [8.515, 9.637, 10.774], [0.707, 1.94, 7.406], [2.832, 3.417, 12.26], [5.08, 1.998, 7.475], [5.76, 1.551, 12.173], [9.021, 4.734, 22.327], [6.826, 7.48, 17.933], [10.195, 5.284, 17.962], [3.77, 2.147, 23.432], [7.27, 2.148, 23.434], [3.754, 10.197, 18.226], [5.519, 6.096, 23.807], [2.105, 8.939, 18.623], [7.179, 10.145, 18.226], [5.507, 10.238, 20.186], [2.035, 10.229, 20.204], [8.939, 9.103, 18.269], [0.266, 8.87, 22.051], [9.022, 3.292, 23.856], [3.769, 8.87, 22.048], [9.088, 5.024, 20.227], [9.021, 2.27, 20.06], [3.774, 6.148, 21.849], [0.216, 6.432, 15.369], [5.522, 2.254, 19.878], [7.264, 8.868, 22.049], [9.014, 9.982, 22.334], [7.268, 6.15, 21.849], [9.015, 0.848, 23.806], [2.066, 2.207, 19.904], [0.275, 6.355, 19.726], [5.517, 9.986, 22.337], [7.274, 3.62, 22.04], [2.019, 3.289, 23.85], [0.276, 1.129, 19.711], [5.594, 5.037, 20.181], [5.546, 3.805, 18.365], [9.063, 7.536, 19.538], [0.27, 6.15, 21.847], [5.522, 4.736, 22.325], [5.518, 0.851, 23.813], [0.266, 7.393, 23.437], [3.785, 7.734, 18.201], [3.768, 7.394, 23.437], [0.758, 9.166, 13.894], [9.014, 8.538, 23.861], [8.111, 5.752, 15.67], [8.962, 3.666, 18.614], [3.798, 4.936, 18.507], [7.245, 6.384, 19.728], [0.268, 2.146, 23.431], [2.017, 6.094, 23.803], [3.772, 3.618, 22.039], [2.018, 0.847, 23.804], [0.266, 0.899, 21.847], [7.36, 2.479, 18.117], [7.26, 1.127, 19.707], [7.264, 7.394, 23.438], [1.806, 4.954, 20.042], [2.18, 3.661, 18.38], [2.017, 9.981, 22.332], [5.456, 8.925, 18.593], [3.791, 6.408, 19.78], [1.984, 7.556, 20.096], [3.792, 2.492, 17.984], [5.539, 4.631, 16.531], [9.095, 8.685, 16.411], [3.776, 0.899, 21.85], [2.018, 8.537, 23.86], [3.809, 1.157, 19.675], [9.002, 10.286, 20.137], [7.265, 0.9, 21.85], [0.27, 3.619, 22.036], [5.515, 8.541, 23.866], [2.022, 4.733, 22.325], [9.018, 6.096, 23.805], [5.52, 3.294, 23.852], [7.35, 4.969, 18.357], [5.732, 7.488, 15.333], [5.525, 7.578, 20.096], [4.379, 3.338, 14.437], [0.315, 10.062, 18.279], [2.873, 7.207, 14.477], [8.823, 0.109, 14.279], [1.847, 4.829, 16.693], [1.714, 1.225, 13.155], [0.248, 2.644, 18.199], [9.052, 7.261, 15.277], [8.516, 4.362, 13.207], [6.535, 6.168, 16.431], [0.485, 9.62, 8.52]]}, "structure_after_r2SCAN": {"cell_angstrom": [10.5, 10.5, 29.0], "elements": "O O Si O O O O O O Si Si O Si Si Si O O O Si O O O Si O O O Si Si O O Si O O O Si O Si O O Si O O O O O Si O Si O Si Si O O Si Si Si O O O O O Si O O O O Si Si O O O O Hf O O Hf Hf O O Hf O O O Hf O O O O O O O O O Hf O O O Hf Hf O O Hf O Hf O O Hf O Hf O Hf O O O Hf O Hf Hf O O O O O Hf Hf O Hf Hf Hf Hf O O O O O O Hf O O O O Hf O O O O O Rb O Rb Rb O Rb O Ga Rb Ga Rb", "tags": "01111011100000101111101111100001011011100010001001100011011011101101010121122121111122211211222211222111122221212111122222112112111111221122222211111111111111", "positions_angstrom": [[4.499, 5.243, 7.959], [3.221, 5.006, 10.172], [5.052, 7.424, 11.27], [5.687, 9.52, 13.573], [1.525, 9.49, 11.345], [5.368, 9.921, 7.788], [5.454, 6.948, 12.769], [9.074, 0.391, 10.032], [5.666, 8.871, 10.94], [0.792, 3.009, 8.609], [7.914, 2.068, 6.335], [8.447, 5.785, 8.468], [2.76, 0.124, 5.594], [0.438, 2.083, 5.824], [8.902, 6.825, 9.64], [2.792, 8.955, 5.181], [9.035, 6.036, 11.08], [8.269, 8.334, 9.754], [0.211, 6.189, 11.014], [0.074, 6.986, 9.552], [9.586, 9.019, 11.881], [0.823, 3.657, 5.44], [3.1, 9.312, 11.038], [5.96, 1.069, 9.756], [7.359, 10.247, 11.787], [7.772, 2.668, 10.825], [2.271, 3.898, 10.913], [3.788, 9.513, 7.982], [1.086, 4.467, 7.89], [6.609, 2.054, 5.33], [2.963, 7.455, 6.012], [5.482, 6.293, 10.183], [4.731, 3.863, 5.704], [5.456, 3.636, 10.168], [4.7, 4.986, 9.585], [4.02, 1.155, 5.176], [0.126, 5.817, 16.78], [0.784, 7.087, 12.214], [3.958, 10.347, 11.915], [8.201, 5.135, 7.011], [9.337, 1.757, 5.582], [6.716, 5.608, 6.442], [10.004, 1.941, 12.057], [8.079, 3.522, 7.039], [2.84, 0.066, 7.214], [6.01, 0.874, 8.204], [3.44, 7.728, 11.274], [5.057, 2.26, 5.862], [9.622, 5.495, 6.241], [9.26, 1.946, 10.676], [6.206, 2.303, 10.794], [3.342, 8.028, 7.489], [1.396, 0.926, 5.134], [5.08, 5.308, 6.429], [0.57, 8.719, 12.46], [6.09, 7.964, 13.941], [7.493, 1.018, 7.525], [1.973, 2.789, 9.694], [0.474, 7.137, 17.734], [1.676, 6.366, 6.029], [0.846, 4.738, 11.057], [5.672, 10.234, 12.061], [9.901, 2.799, 9.405], [4.261, 6.503, 5.631], [3.261, 9.672, 9.471], [7.697, 7.845, 13.842], [0.707, 5.04, 6.378], [8.493, 9.602, 10.865], [0.707, 1.94, 7.406], [2.83, 3.392, 12.269], [5.08, 1.998, 7.475], [5.72, 1.542, 12.152], [8.4, 4.65, 22.274], [6.323, 7.461, 17.92], [9.575, 5.201, 17.909], [3.149, 2.063, 23.38], [6.649, 2.064, 23.382], [3.136, 10.114, 18.174], [4.898, 6.012, 23.755], [1.49, 8.857, 18.562], [6.554, 10.093, 18.163], [4.887, 10.156, 20.13], [1.42, 10.14, 20.147], [8.272, 8.987, 18.245], [-0.355, 8.786, 21.998], [8.401, 3.208, 23.804], [3.148, 8.786, 21.995], [8.463, 4.932, 20.174], [8.397, 2.182, 20.008], [3.152, 6.064, 21.796], [-0.313, 6.28, 15.308], [4.906, 2.181, 19.833], [6.643, 8.784, 21.997], [8.393, 9.898, 22.282], [6.646, 6.066, 21.796], [8.394, 0.764, 23.754], [1.436, 2.11, 19.861], [-0.323, 6.266, 19.684], [4.896, 9.902, 22.284], [6.653, 3.536, 21.988], [1.398, 3.205, 23.798], [-0.352, 1.022, 19.658], [4.992, 4.955, 20.11], [4.911, 3.741, 18.3], [8.476, 7.448, 19.53], [-0.351, 6.066, 21.795], [4.901, 4.652, 22.273], [4.897, 0.767, 23.761], [-0.355, 7.309, 23.384], [3.193, 7.649, 18.133], [3.147, 7.31, 23.384], [0.845, 9.146, 13.932], [8.393, 8.454, 23.809], [7.559, 5.581, 15.6], [8.347, 3.579, 18.566], [3.156, 4.851, 18.478], [6.654, 6.299, 19.698], [-0.353, 2.062, 23.378], [1.396, 6.01, 23.751], [3.151, 3.534, 21.986], [1.397, 0.763, 23.751], [-0.355, 0.815, 21.795], [6.736, 2.423, 18.061], [6.634, 1.06, 19.653], [6.643, 7.31, 23.386], [1.174, 4.855, 20.001], [1.568, 3.55, 18.354], [1.396, 9.897, 22.279], [4.848, 8.856, 18.541], [3.181, 6.34, 19.728], [1.378, 7.479, 20.045], [3.182, 2.406, 17.963], [4.91, 4.654, 16.497], [8.602, 8.52, 16.417], [3.154, 0.815, 21.797], [1.396, 8.453, 23.807], [3.194, 1.071, 19.63], [8.371, 10.196, 20.081], [6.644, 0.816, 21.798], [-0.351, 3.535, 21.984], [4.894, 8.457, 23.813], [1.4, 4.649, 22.273], [8.397, 6.012, 23.753], [4.899, 3.21, 23.799], [6.748, 4.927, 18.276], [5.393, 7.491, 15.321], [4.92, 7.496, 20.027], [5.023, 3.948, 13.781], [-0.312, 9.945, 18.244], [2.58, 6.939, 14.73], [8.768, -0.006, 14.334], [1.217, 4.65, 16.642], [1.914, 1.223, 13.464], [-0.383, 2.534, 18.141], [8.525, 7.099, 15.29], [9.248, 4.279, 13.419], [6.051, 6.092, 16.46], [0.432, 9.627, 8.494]]}, "run_times": ["melt and quench of 2 cells with the learned potential PET-MAD, 64 runs (158 atoms): 2,617 to 5,335 s each on 4 vCPUs (AMD EPYC, Intel Xeon).", "r²SCAN relaxation, 125 runs (158 atoms): 124 to 1,173 s each on 16 vCPUs (AMD EPYC, Intel Xeon).", "HSE06 single point, 4 runs (158 atoms): 615 to 832 s each on 16 vCPUs (Intel Xeon)."]}